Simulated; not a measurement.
{"series": "on hydroxylated bixbyite In₂O₃(111), with 3.4 bridging OH per nm²: InCl₃ monomer loses one Cl after another, the first as it arrives from the gas", "what_changes": "the number of ligands already lost", "about": "These values are gathered from the members' own records, and the series may have further members that aren't given here. A pair of members is compared in the methods that have both. The methods disagree on it if two put it in opposite orders, each by more than any stated margin, and it's otherwise too close to tell if one is within that margin. Signs are counted likewise. A percentage is null where the mean size is within the margin. Agreement between methods doesn't show that they're right.", "quantities": [{"quantity": "the barrier from the lowest earlier minimum on the surface to the saddle, in eV", "methods_and_checks": ["Plane-wave PAW DFT on slabs in the DFT code, with no zero-point terms. A learned potential proposed the structures, r²SCAN+rVV10 converged them, and any other method is a single point on those. This sort of step missed our check against measurements. Against 4 measured apparent activation energies, of silanes with silica's OH and of water with Al–CH₃, with zero-point terms added, r²SCAN+rVV10 was off by 0.27 eV on average (31% of their mean size), and too low in 2. On the same structures the error was 0.26 eV (30%) in HSE06-D3(BJ), 0.28 eV (33%) in rev-vdW-DF2, 0.48 eV (56%) in RPBE. Of 5 differences over 0.3 eV between those cases, r²SCAN+rVV10 had the right sign in 3, and was off by 0.45 eV (55%) on average. One reference was measured in supercritical CO₂, and one is our slope through two measured rates. No barrier of a metal precursor, or on a nitride, was checked. As a rough test of energies, one molecule's ligand exchanges in r²SCAN+rVV10 released this share of a whole cycle's measured heat, which includes the film's condensation: 72% for Al₂O₃. RPBE has no dispersion term, so can put a state that dispersion binds, as it does a large adsorbed molecule, far too high. The methods' agreement is therefore also counted without it."], "members": [{"member": "0", "note": "Its own record lists a doubt. Its saddle is very loose, or another motion's.", "r²SCAN+rVV10": 1.76, "HSE06-D3(BJ)": 1.74, "rev-vdW-DF2": 1.56, "RPBE": 1.41, "ωB97M-V": 1.79}, {"member": "1", "r²SCAN+rVV10": 2.24, "HSE06-D3(BJ)": 2.43, "rev-vdW-DF2": 2.14, "RPBE": 2.32, "ωB97M-V": 2.37}], "agreement": {"margin": 0.03, "all methods but RPBE": {"on_each_member's_sign": {"agree": 2, "disagree": 0}, "on_each_pair's_order": {"agree": 1, "disagree": 0}}, "all methods": {"on_each_member's_sign": {"agree": 2, "disagree": 0}, "on_each_pair's_order": {"agree": 1, "disagree": 0}}, "HSE06-D3(BJ) against r²SCAN+rVV10": {"on_each_member's_sign": {"agree": 2, "disagree": 0}, "on_each_pair's_order": {"agree": 1, "disagree": 0}, "mean_difference": 0.085, "mean_absolute_difference_as_percent_of_the_mean_size": 5.2, "mean_absolute_difference_in_changes_between_members_as_percent_of_their_mean_size": 43.7}, "rev-vdW-DF2 against r²SCAN+rVV10": {"on_each_member's_sign": {"agree": 2, "disagree": 0}, "on_each_pair's_order": {"agree": 1, "disagree": 0}, "mean_difference": -0.15, "mean_absolute_difference_as_percent_of_the_mean_size": 7.5, "mean_absolute_difference_in_changes_between_members_as_percent_of_their_mean_size": 20.8}, "ωB97M-V against r²SCAN+rVV10": {"on_each_member's_sign": {"agree": 2, "disagree": 0}, "on_each_pair's_order": {"agree": 1, "disagree": 0}, "mean_difference": 0.08, "mean_absolute_difference_as_percent_of_the_mean_size": 4.0, "mean_absolute_difference_in_changes_between_members_as_percent_of_their_mean_size": 20.8}, "RPBE against r²SCAN+rVV10": {"on_each_member's_sign": {"agree": 2, "disagree": 0}, "on_each_pair's_order": {"agree": 1, "disagree": 0}, "mean_difference": -0.135, "mean_absolute_difference_as_percent_of_the_mean_size": 10.7, "mean_absolute_difference_in_changes_between_members_as_percent_of_their_mean_size": 89.6}}}, {"quantity": "the largest rise on the whole way from the reactants to the products, any desorption included, in eV", "methods_and_checks": ["Plane-wave PAW DFT on slabs in the DFT code, with no zero-point terms. A learned potential proposed the structures, r²SCAN+rVV10 converged them, and any other method is a single point on those. This sort of step missed our check against measurements. Against 4 measured apparent activation energies, of silanes with silica's OH and of water with Al–CH₃, with zero-point terms added, r²SCAN+rVV10 was off by 0.27 eV on average (31% of their mean size), and too low in 2. On the same structures the error was 0.26 eV (30%) in HSE06-D3(BJ), 0.28 eV (33%) in rev-vdW-DF2, 0.48 eV (56%) in RPBE. Of 5 differences over 0.3 eV between those cases, r²SCAN+rVV10 had the right sign in 3, and was off by 0.45 eV (55%) on average. One reference was measured in supercritical CO₂, and one is our slope through two measured rates. No barrier of a metal precursor, or on a nitride, was checked. As a rough test of energies, one molecule's ligand exchanges in r²SCAN+rVV10 released this share of a whole cycle's measured heat, which includes the film's condensation: 72% for Al₂O₃. RPBE has no dispersion term, so can put a state that dispersion binds, as it does a large adsorbed molecule, far too high. The methods' agreement is therefore also counted without it."], "members": [{"member": "0", "note": "Its own record lists a doubt.", "r²SCAN+rVV10": 2.26, "HSE06-D3(BJ)": 2.24, "rev-vdW-DF2": 1.98, "RPBE": 1.47, "ωB97M-V": 2.26}, {"member": "1", "r²SCAN+rVV10": 2.66, "HSE06-D3(BJ)": 2.85, "rev-vdW-DF2": 2.43, "RPBE": 2.32, "ωB97M-V": 2.78}], "agreement": {"margin": 0.03, "all methods but RPBE": {"on_each_member's_sign": {"agree": 2, "disagree": 0}, "on_each_pair's_order": {"agree": 1, "disagree": 0}}, "all methods": {"on_each_member's_sign": {"agree": 2, "disagree": 0}, "on_each_pair's_order": {"agree": 1, "disagree": 0}}, "HSE06-D3(BJ) against r²SCAN+rVV10": {"on_each_member's_sign": {"agree": 2, "disagree": 0}, "on_each_pair's_order": {"agree": 1, "disagree": 0}, "mean_difference": 0.085, "mean_absolute_difference_as_percent_of_the_mean_size": 4.3, "mean_absolute_difference_in_changes_between_members_as_percent_of_their_mean_size": 52.5}, "rev-vdW-DF2 against r²SCAN+rVV10": {"on_each_member's_sign": {"agree": 2, "disagree": 0}, "on_each_pair's_order": {"agree": 1, "disagree": 0}, "mean_difference": -0.255, "mean_absolute_difference_as_percent_of_the_mean_size": 10.4, "mean_absolute_difference_in_changes_between_members_as_percent_of_their_mean_size": 12.5}, "ωB97M-V against r²SCAN+rVV10": {"on_each_member's_sign": {"agree": 2, "disagree": 0}, "on_each_pair's_order": {"agree": 1, "disagree": 0}, "mean_difference": 0.06, "mean_absolute_difference_as_percent_of_the_mean_size": 2.4, "mean_absolute_difference_in_changes_between_members_as_percent_of_their_mean_size": 30.0}, "RPBE against r²SCAN+rVV10": {"on_each_member's_sign": {"agree": 2, "disagree": 0}, "on_each_pair's_order": {"agree": 1, "disagree": 0}, "mean_difference": -0.565, "mean_absolute_difference_as_percent_of_the_mean_size": 23.0, "mean_absolute_difference_in_changes_between_members_as_percent_of_their_mean_size": 112.5}}}, {"quantity": "the reaction energy, in eV", "methods_and_checks": ["Plane-wave PAW DFT on slabs in the DFT code, with no zero-point terms. A learned potential proposed the structures, r²SCAN+rVV10 converged them, and any other method is a single point on those. This sort of step missed our check against measurements. Against 4 measured apparent activation energies, of silanes with silica's OH and of water with Al–CH₃, with zero-point terms added, r²SCAN+rVV10 was off by 0.27 eV on average (31% of their mean size), and too low in 2. On the same structures the error was 0.26 eV (30%) in HSE06-D3(BJ), 0.28 eV (33%) in rev-vdW-DF2, 0.48 eV (56%) in RPBE. Of 5 differences over 0.3 eV between those cases, r²SCAN+rVV10 had the right sign in 3, and was off by 0.45 eV (55%) on average. One reference was measured in supercritical CO₂, and one is our slope through two measured rates. No barrier of a metal precursor, or on a nitride, was checked. As a rough test of energies, one molecule's ligand exchanges in r²SCAN+rVV10 released this share of a whole cycle's measured heat, which includes the film's condensation: 72% for Al₂O₃. RPBE has no dispersion term, so can put a state that dispersion binds, as it does a large adsorbed molecule, far too high. The methods' agreement is therefore also counted without it."], "members": [{"member": "0", "note": "Its own record lists a doubt.", "r²SCAN+rVV10": -0.79, "HSE06-D3(BJ)": -0.93, "rev-vdW-DF2": -0.6, "RPBE": -0.09, "ωB97M-V": -0.75}, {"member": "1", "r²SCAN+rVV10": 2.27, "HSE06-D3(BJ)": 2.44, "rev-vdW-DF2": 2.03, "RPBE": 1.71, "ωB97M-V": 2.34}], "agreement": {"margin": 0.03, "all methods but RPBE": {"on_each_member's_sign": {"agree": 2, "disagree": 0}, "on_each_pair's_order": {"agree": 1, "disagree": 0}}, "all methods": {"on_each_member's_sign": {"agree": 2, "disagree": 0}, "on_each_pair's_order": {"agree": 1, "disagree": 0}}, "HSE06-D3(BJ) against r²SCAN+rVV10": {"on_each_member's_sign": {"agree": 2, "disagree": 0}, "on_each_pair's_order": {"agree": 1, "disagree": 0}, "mean_difference": 0.015, "mean_absolute_difference_as_percent_of_the_mean_size": 10.1, "mean_absolute_difference_in_changes_between_members_as_percent_of_their_mean_size": 10.1}, "rev-vdW-DF2 against r²SCAN+rVV10": {"on_each_member's_sign": {"agree": 2, "disagree": 0}, "on_each_pair's_order": {"agree": 1, "disagree": 0}, "mean_difference": -0.025, "mean_absolute_difference_as_percent_of_the_mean_size": 14.1, "mean_absolute_difference_in_changes_between_members_as_percent_of_their_mean_size": 14.1}, "ωB97M-V against r²SCAN+rVV10": {"on_each_member's_sign": {"agree": 2, "disagree": 0}, "on_each_pair's_order": {"agree": 1, "disagree": 0}, "mean_difference": 0.055, "mean_absolute_difference_as_percent_of_the_mean_size": 3.6, "mean_absolute_difference_in_changes_between_members_as_percent_of_their_mean_size": 1.0}, "RPBE against r²SCAN+rVV10": {"on_each_member's_sign": {"agree": 2, "disagree": 0}, "on_each_pair's_order": {"agree": 1, "disagree": 0}, "mean_difference": 0.07, "mean_absolute_difference_as_percent_of_the_mean_size": 41.2, "mean_absolute_difference_in_changes_between_members_as_percent_of_their_mean_size": 41.2}}}]}